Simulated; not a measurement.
{"formula": "K4NaCuO2S", "space_group": "P4/mmm", "property": "refractive index and optical absorption", "method": {"name": "r²SCAN+rVV10 by independent particles, moved to HSE06's gap, without excitons, local fields, phonons or spin–orbit coupling", "program": "dft", "known_error": "In our tests on 54 crystals with direct gaps over 1.2 eV, it missed the refractive index measured below the gap by 3% on average, while Abbe numbers were about a quarter too high, and absorption near the edge was often only half the measured."}, "notes": ["The onsets share the error of HSE06's gap. In our tests on 80 compounds of Cu or Ag, HSE06 missed the measured gap by 0.35 eV on average, and was usually too narrow.", "The remaining notes are on the crystal's structure and ground state.", "r²SCAN binds monovalent Cu in oxides too weakly against divalent Cu and the metal, by about 0.1 eV for each Cu atom in our test against measurement. So it makes Cu₂O unstable against CuO and Cu, though the real one is stable.", "r²SCAN+rVV10 puts Cu's and Ag's filled d levels too high, so such a compound's gap is typically 0.6 to 1.1 eV too narrow, and can close."], "caution": "Some of these results are doubtful; see the notes after them.", "structure": {"cell": {"a": 5.275, "c": 7.992}, "sites": [["K", "4i", 0, 0.5, 0.2447], ["Na", "1a", 0, 0, 0], ["Cu", "1b", 0, 0, 0.5], ["O", "2g", 0, 0, 0.277], ["S", "1c", 0.5, 0.5, 0]], "relaxed_in": "r²SCAN+rVV10", "starting_structure": "a calculated one from the Open Quantum Materials Database"}, "values": {"refractive_index_at_long_wavelengths": 1.73, "electronic_permittivity": 2.98, "refractive_index_at_589_nm": 1.79, "refractive_index_at_589_nm_by_polarisation": {"across c": 1.78, "along c": 1.81}, "birefringence_at_long_wavelengths": 0.018, "birefringence_at_589_nm": 0.025, "abbe_number": null, "onset_of_direct_absorption_at_1_per_μm_eV": 3.23, "onset_above_band_gap_eV": 0.56, "onset_of_direct_absorption_at_10_per_μm_eV": 4.11, "direct_absorption_at_589_nm_per_μm": 0, "efficiency_of_an_ideal_solar_cell_0.5_μm_thick_by_direct_absorption_percent": 2.4}, "ground_state": {"method": "r²SCAN+rVV10", "program": "dft", "energy_above_hull_meV_per_atom": 38, "magnetic_order": "none"}, "notes_on_the_results": {"notes": ["Every transition is moved up by 1.23 eV, which makes the least direct gap 2.71 eV, as in HSE06. The band gap in HSE06 is 2.67 eV, and without phonons nothing is absorbed between the two.", "The transition across r²SCAN+rVV10's least direct gap, at Γ, is forbidden or nearly so: its Kane energy 2|p|²/m is under 0.01 eV. The first transition at that point whose mean Kane energy is 1 eV or more lies 1.20 eV higher.", "Direct absorption that is under 1 per μm, but can still matter in a thick piece, begins at the least direct gap of 2.71 eV.", "Some polarisation reaches 1 per μm at 3.18 eV, but from 3.68 to 3.90 eV none does, and only at 4.06 eV do they all. By axis, it is first reached at 3.91 eV across c and 3.18 eV along c. In between, the strongest absorption falls back to 0.35 per μm, at 3.88 eV.", "Up to 10 eV, the mean ε₂, smoothed by 0.1 eV, has 5 peaks, of which the lowest in energy and the most prominent are 0.27 at 3.4 eV, 3.6 at 4.6 eV, 3.0 at 5.8 eV and 3.3 at 7.7 eV.", "The mean index rises by 0.0534 from 656 to 486 nm, for an Abbe number of 14.8, which doesn't count, since the crystal absorbs at or near those wavelengths.", "Sunlight (AM1.5G) offers 4.3 mA/cm² above the band gap of 2.67 eV, of which a film 500 nm thick on a mirror, with no reflection at its front, absorbs 1.1. With only the radiative loss of a perfect absorber with that gap, a film's efficiency would be 2.4%.", "A weaker band lies below the main absorption, and the onset at 1 per μm may be either's."]}, "run_times": {"this_property": ["HSE06 single point (9 atoms, 64 k-points): 20 s on 16 vCPUs (Intel Xeon).", "r²SCAN+rVV10 single point with independent-particle optics (9 atoms, 72 k-points, 83 bands, k·p interpolation between the k-points): 35 s on 4 vCPUs (Intel Xeon).", "r²SCAN+rVV10 single point with independent-particle optics (9 atoms, 72 k-points, 1 k-point for the optics, 14 empty bands): 20 s on 4 vCPUs (Intel Xeon).", "Together these used 9.0 vCPU-minutes."]}}